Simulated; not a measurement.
{"formula": "ZrRh5Ga4", "space_group": "P4/mmm", "property": "plasma frequency and Fermi velocity", "method": {"name": "r²SCAN", "program": "The DFT code and BoltzTraP2 26.3.1", "known_error": "In our tests on 28 metals, its plasma frequencies missed the measured ones by 13% in the median and were mostly too high, most of all in the magnets Fe and FeSn, at 1.7 and 2.6 times the measured."}, "notes": ["BoltzTraP2 interpolated the bands from 156 irreducible k-points. The sums over the Fermi surface are at 300 K, without spin–orbit coupling. The plasma frequency is Drude's, unscreened. All electrons are taken to have one mean free path λ, which isn't calculated. Correlations that make electrons heavier are left out."], "values": {"plasma_frequency_eV": 4.16, "rms_fermi_velocity_1e5_m_per_s": 5.23, "resistivity_times_mean_free_path_1e-16_ohm_m2": 17.5, "lowest_plasma_frequency_eV": 3.64, "highest_plasma_frequency_eV": 4.4, "resistivity_times_mean_free_path_along_best_axis_1e-16_ohm_m2": 14.9, "resistivity_times_mean_free_path_along_worst_axis_1e-16_ohm_m2": 26.9}, "structure": {"cell": {"a": 2.989, "c": 16.006}, "sites": [["Zr", "1a", 0, 0, 0], ["Rh", "1d", 0.5, 0.5, 0.5], ["Rh", "2h", 0.5, 0.5, 0.1227], ["Rh", "2h", 0.5, 0.5, 0.313], ["Ga", "2g", 0, 0, 0.2131], ["Ga", "2g", 0, 0, 0.4049]], "relaxed_in": "r²SCAN", "starting_structure": "a calculated one from the Alexandria database"}, "ground_state": {"method": "r²SCAN", "program": "dft", "energy_above_hull_meV_per_atom": 50, "magnetic_order": "none"}, "notes_on_the_results": {"notes": ["The plasma frequency is 4.40 eV in the ab plane and 3.64 along c, with a root mean square of 4.16. On their own k-mesh, these sums have 0.35 states per eV and atom at the Fermi level.", "The resistivity times λ is 14.9 × 10⁻¹⁶ Ω m² in the ab plane and 26.9 along c, with a harmonic mean of 17.5."]}, "run_times": {"this_property": ["r²SCAN single point with band energies (10 atoms, 324 k-points, bands at 63 k-points): 15 s on 4 vCPUs (AMD EPYC).", "r²SCAN single point with band energies, 2 runs (10 atoms, 324 k-points): 14 s (bands at 320 k-points) and 16 s (bands at 156 k-points) on 16 vCPUs (AMD EPYC).", "BoltzTraP2, band interpolation and Boltzmann transport, 2 runs (10 atoms): 9 s (13 bands, 156 irreducible k-points) and 11 s (11 bands, 63 irreducible k-points) on 4 vCPUs (AMD EPYC).", "Together these used 10 vCPU-minutes."]}}